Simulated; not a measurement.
{"series": "on several surfaces: GeMe₄ binds at X–H and loses Me as CH₄", "what_changes": "the surface", "about": "These values are gathered from the members' own records, and the series may have further members that aren't given here. A pair of members is compared in the methods that have both. The methods disagree on it if two put it in opposite orders, each by more than any stated margin, and it's otherwise too close to tell if one is within that margin. Signs are counted likewise. A percentage is null where the mean size is within the margin. Agreement between methods doesn't show that they're right.", "quantities": [{"quantity": "the barrier from the lowest earlier minimum on the surface to the saddle, in eV", "methods_and_checks": [{"for": ["hydroxylated α-Al₂O₃(0001), with 15.3 bridging OH per nm²"], "about": "Plane-wave PAW DFT on slabs in VASP 6.6.1, with no zero-point terms. A learned potential proposed the structures, r²SCAN+rVV10 converged them, and any other method is a single point on those. This sort of step missed our check against measurements. Against 4 measured apparent activation energies, of silanes with silica's OH and of water with Al–CH₃, with zero-point terms added, r²SCAN+rVV10 was off by 0.27 eV on average (31% of their mean size), and too low in 2. On the same structures the error was 0.26 eV (30%) in HSE06-D3(BJ), 0.28 eV (33%) in rev-vdW-DF2, 0.48 eV (56%) in RPBE. Of 5 differences over 0.3 eV between those cases, r²SCAN+rVV10 had the right sign in 3, and was off by 0.45 eV (55%) on average. One reference was measured in supercritical CO₂, and one is our slope through two measured rates. No barrier of a metal precursor, or on a nitride, was checked. As a rough test of energies, one molecule's ligand exchanges in r²SCAN+rVV10 released this share of a whole cycle's measured heat, which includes the film's condensation: 72% for Al₂O₃. These checks, and any counts of repeated searches, are from calculations in our DFT code, another code. On our DFT code's structures for 81 cases, VASP's barriers and energies differed from that code's by a mean 0.016 eV in r²SCAN+rVV10 (1.4% of their mean size), by 0.009 eV or less in HSE06-D3(BJ) and RPBE (under 1%), and by 0.031 eV in rev-vdW-DF2 (3%). In the 38 quickest of 64 cases that were repeated whole, r²SCAN+rVV10's values differed by a median 0.013 eV (1%). But three of those searches ended with another path or site, and had values up to fourfold, or 1.5 eV, apart. RPBE has no dispersion term, so can put a state that dispersion binds, as it does a large adsorbed molecule, far too high. The methods' agreement is therefore also counted without it."}, {"for": ["α-cristobalite SiO₂(101) with 4.9 single silanols per nm²", "β-Si₃N₄(0001) with 6.0 NH₂ and 6.0 NH per nm²"], "about": "Plane-wave PAW DFT on slabs in VASP 6.6.1, with no zero-point terms. A learned potential proposed the structures, r²SCAN+rVV10 converged them, and any other method is a single point on those. This sort of step missed our check against measurements. Against 4 measured apparent activation energies, of silanes with silica's OH and of water with Al–CH₃, with zero-point terms added, r²SCAN+rVV10 was off by 0.27 eV on average (31% of their mean size), and too low in 2. On the same structures the error was 0.26 eV (30%) in HSE06-D3(BJ), 0.28 eV (33%) in rev-vdW-DF2, 0.48 eV (56%) in RPBE. Of 5 differences over 0.3 eV between those cases, r²SCAN+rVV10 had the right sign in 3, and was off by 0.45 eV (55%) on average. One reference was measured in supercritical CO₂, and one is our slope through two measured rates. No barrier of a metal precursor, or on a nitride, was checked. As a rough test of energies, one molecule's ligand exchanges in r²SCAN+rVV10 released this share of a whole cycle's measured heat, which includes the film's condensation: 72% for Al₂O₃. These checks, and any counts of repeated searches, are from calculations in our DFT code, another code. On our DFT code's structures for 81 cases, VASP's barriers and energies differed from that code's by a mean 0.016 eV in r²SCAN+rVV10 (1.4% of their mean size), by 0.009 eV or less in HSE06-D3(BJ) and RPBE (under 1%), and by 0.031 eV in rev-vdW-DF2 (3%). In the 38 quickest of 64 cases that were repeated whole, r²SCAN+rVV10's values differed by a median 0.013 eV (1%). But three of those searches ended with another path or site, and had values up to fourfold, or 1.5 eV, apart. RPBE has no dispersion term, so can put a state that dispersion binds, as it does a large adsorbed molecule, far too high. The methods' agreement is therefore also counted without it. A value “on a cluster” is a hybrid's on the slab, corrected to the named method on a cluster that is cut from it, and so isn't independent of that hybrid's."}], "members": [{"member": "hydroxylated α-Al₂O₃(0001), with 15.3 bridging OH per nm²", "r²SCAN+rVV10": 2.49, "HSE06-D3(BJ)": 2.56, "rev-vdW-DF2": 2.45, "RPBE": 3.21}, {"member": "α-cristobalite SiO₂(101) with 4.9 single silanols per nm²", "r²SCAN+rVV10": 1.58, "CCSD(T) on a cluster": 1.87, "HSE06-D3(BJ)": 1.72, "rev-vdW-DF2": 1.48, "RPBE": 1.81, "ωB97M-V on a cluster": 1.73}, {"member": "β-Si₃N₄(0001) with 6.0 NH₂ and 6.0 NH per nm²", "r²SCAN+rVV10": 2.47, "CCSD(T) on a cluster": 2.63, "HSE06-D3(BJ)": 2.48, "rev-vdW-DF2": 2.44, "RPBE": 2.98, "ωB97M-V on a cluster": 2.58}], "agreement": {"margin": 0.03, "all methods but RPBE and CCSD(T) on a cluster and ωB97M-V on a cluster": {"on_each_member's_sign": {"agree": 3, "disagree": 0}, "on_each_pair's_order": {"agree": 2, "disagree": 0, "too_close_to_tell": 1}}, "all methods": {"on_each_member's_sign": {"agree": 3, "disagree": 0}, "on_each_pair's_order": {"agree": 2, "disagree": 0, "too_close_to_tell": 1}}, "HSE06-D3(BJ) against r²SCAN+rVV10": {"on_each_member's_sign": {"agree": 3, "disagree": 0}, "on_each_pair's_order": {"agree": 2, "disagree": 0, "too_close_to_tell": 1}, "mean_difference": 0.0733, "mean_absolute_difference_as_percent_of_the_mean_size": 3.4, "mean_absolute_difference_in_changes_between_members_as_percent_of_their_mean_size": 14.3}, "rev-vdW-DF2 against r²SCAN+rVV10": {"on_each_member's_sign": {"agree": 3, "disagree": 0}, "on_each_pair's_order": {"agree": 2, "disagree": 0, "too_close_to_tell": 1}, "mean_difference": -0.0567, "mean_absolute_difference_as_percent_of_the_mean_size": 2.6, "mean_absolute_difference_in_changes_between_members_as_percent_of_their_mean_size": 7.7}, "RPBE against r²SCAN+rVV10": {"on_each_member's_sign": {"agree": 3, "disagree": 0}, "on_each_pair's_order": {"agree": 2, "disagree": 0, "too_close_to_tell": 1}, "mean_difference": 0.487, "mean_absolute_difference_as_percent_of_the_mean_size": 22.3, "mean_absolute_difference_in_changes_between_members_as_percent_of_their_mean_size": 53.8}, "CCSD(T) on a cluster against r²SCAN+rVV10": {"on_each_member's_sign": {"agree": 2, "disagree": 0}, "on_each_pair's_order": {"agree": 1, "disagree": 0}, "mean_difference": 0.225, "mean_absolute_difference_as_percent_of_the_mean_size": 11.1, "mean_absolute_difference_in_changes_between_members_as_percent_of_their_mean_size": 14.6}, "ωB97M-V on a cluster against r²SCAN+rVV10": {"on_each_member's_sign": {"agree": 2, "disagree": 0}, "on_each_pair's_order": {"agree": 1, "disagree": 0}, "mean_difference": 0.13, "mean_absolute_difference_as_percent_of_the_mean_size": 6.4, "mean_absolute_difference_in_changes_between_members_as_percent_of_their_mean_size": 4.5}}}, {"quantity": "the largest rise on the whole way from the reactants to the products, any desorption included, in eV", "methods_and_checks": [{"for": ["hydroxylated α-Al₂O₃(0001), with 15.3 bridging OH per nm²"], "about": "Plane-wave PAW DFT on slabs in VASP 6.6.1, with no zero-point terms. A learned potential proposed the structures, r²SCAN+rVV10 converged them, and any other method is a single point on those. This sort of step missed our check against measurements. Against 4 measured apparent activation energies, of silanes with silica's OH and of water with Al–CH₃, with zero-point terms added, r²SCAN+rVV10 was off by 0.27 eV on average (31% of their mean size), and too low in 2. On the same structures the error was 0.26 eV (30%) in HSE06-D3(BJ), 0.28 eV (33%) in rev-vdW-DF2, 0.48 eV (56%) in RPBE. Of 5 differences over 0.3 eV between those cases, r²SCAN+rVV10 had the right sign in 3, and was off by 0.45 eV (55%) on average. One reference was measured in supercritical CO₂, and one is our slope through two measured rates. No barrier of a metal precursor, or on a nitride, was checked. As a rough test of energies, one molecule's ligand exchanges in r²SCAN+rVV10 released this share of a whole cycle's measured heat, which includes the film's condensation: 72% for Al₂O₃. These checks, and any counts of repeated searches, are from calculations in our DFT code, another code. On our DFT code's structures for 81 cases, VASP's barriers and energies differed from that code's by a mean 0.016 eV in r²SCAN+rVV10 (1.4% of their mean size), by 0.009 eV or less in HSE06-D3(BJ) and RPBE (under 1%), and by 0.031 eV in rev-vdW-DF2 (3%). In the 38 quickest of 64 cases that were repeated whole, r²SCAN+rVV10's values differed by a median 0.013 eV (1%). But three of those searches ended with another path or site, and had values up to fourfold, or 1.5 eV, apart. RPBE has no dispersion term, so can put a state that dispersion binds, as it does a large adsorbed molecule, far too high. The methods' agreement is therefore also counted without it."}, {"for": ["α-cristobalite SiO₂(101) with 4.9 single silanols per nm²", "β-Si₃N₄(0001) with 6.0 NH₂ and 6.0 NH per nm²"], "about": "Plane-wave PAW DFT on slabs in VASP 6.6.1, with no zero-point terms. A learned potential proposed the structures, r²SCAN+rVV10 converged them, and any other method is a single point on those. This sort of step missed our check against measurements. Against 4 measured apparent activation energies, of silanes with silica's OH and of water with Al–CH₃, with zero-point terms added, r²SCAN+rVV10 was off by 0.27 eV on average (31% of their mean size), and too low in 2. On the same structures the error was 0.26 eV (30%) in HSE06-D3(BJ), 0.28 eV (33%) in rev-vdW-DF2, 0.48 eV (56%) in RPBE. Of 5 differences over 0.3 eV between those cases, r²SCAN+rVV10 had the right sign in 3, and was off by 0.45 eV (55%) on average. One reference was measured in supercritical CO₂, and one is our slope through two measured rates. No barrier of a metal precursor, or on a nitride, was checked. As a rough test of energies, one molecule's ligand exchanges in r²SCAN+rVV10 released this share of a whole cycle's measured heat, which includes the film's condensation: 72% for Al₂O₃. These checks, and any counts of repeated searches, are from calculations in our DFT code, another code. On our DFT code's structures for 81 cases, VASP's barriers and energies differed from that code's by a mean 0.016 eV in r²SCAN+rVV10 (1.4% of their mean size), by 0.009 eV or less in HSE06-D3(BJ) and RPBE (under 1%), and by 0.031 eV in rev-vdW-DF2 (3%). In the 38 quickest of 64 cases that were repeated whole, r²SCAN+rVV10's values differed by a median 0.013 eV (1%). But three of those searches ended with another path or site, and had values up to fourfold, or 1.5 eV, apart. RPBE has no dispersion term, so can put a state that dispersion binds, as it does a large adsorbed molecule, far too high. The methods' agreement is therefore also counted without it. A value “on a cluster” is a hybrid's on the slab, corrected to the named method on a cluster that is cut from it, and so isn't independent of that hybrid's."}], "members": [{"member": "hydroxylated α-Al₂O₃(0001), with 15.3 bridging OH per nm²", "r²SCAN+rVV10": 2.49, "HSE06-D3(BJ)": 2.56, "rev-vdW-DF2": 2.45, "RPBE": 3.48}, {"member": "α-cristobalite SiO₂(101) with 4.9 single silanols per nm²", "r²SCAN+rVV10": 1.58, "CCSD(T) on a cluster": 1.87, "HSE06-D3(BJ)": 1.72, "rev-vdW-DF2": 1.48, "RPBE": 2.05, "ωB97M-V on a cluster": 1.73}, {"member": "β-Si₃N₄(0001) with 6.0 NH₂ and 6.0 NH per nm²", "r²SCAN+rVV10": 2.47, "CCSD(T) on a cluster": 2.63, "HSE06-D3(BJ)": 2.48, "rev-vdW-DF2": 2.44, "RPBE": 3.26, "ωB97M-V on a cluster": 2.58}], "agreement": {"margin": 0.03, "all methods but RPBE and CCSD(T) on a cluster and ωB97M-V on a cluster": {"on_each_member's_sign": {"agree": 3, "disagree": 0}, "on_each_pair's_order": {"agree": 2, "disagree": 0, "too_close_to_tell": 1}}, "all methods": {"on_each_member's_sign": {"agree": 3, "disagree": 0}, "on_each_pair's_order": {"agree": 2, "disagree": 0, "too_close_to_tell": 1}}, "HSE06-D3(BJ) against r²SCAN+rVV10": {"on_each_member's_sign": {"agree": 3, "disagree": 0}, "on_each_pair's_order": {"agree": 2, "disagree": 0, "too_close_to_tell": 1}, "mean_difference": 0.0733, "mean_absolute_difference_as_percent_of_the_mean_size": 3.4, "mean_absolute_difference_in_changes_between_members_as_percent_of_their_mean_size": 14.3}, "rev-vdW-DF2 against r²SCAN+rVV10": {"on_each_member's_sign": {"agree": 3, "disagree": 0}, "on_each_pair's_order": {"agree": 2, "disagree": 0, "too_close_to_tell": 1}, "mean_difference": -0.0567, "mean_absolute_difference_as_percent_of_the_mean_size": 2.6, "mean_absolute_difference_in_changes_between_members_as_percent_of_their_mean_size": 7.7}, "RPBE against r²SCAN+rVV10": {"on_each_member's_sign": {"agree": 3, "disagree": 0}, "on_each_pair's_order": {"agree": 2, "disagree": 0, "too_close_to_tell": 1}, "mean_difference": 0.75, "mean_absolute_difference_as_percent_of_the_mean_size": 34.4, "mean_absolute_difference_in_changes_between_members_as_percent_of_their_mean_size": 57.1}, "CCSD(T) on a cluster against r²SCAN+rVV10": {"on_each_member's_sign": {"agree": 2, "disagree": 0}, "on_each_pair's_order": {"agree": 1, "disagree": 0}, "mean_difference": 0.225, "mean_absolute_difference_as_percent_of_the_mean_size": 11.1, "mean_absolute_difference_in_changes_between_members_as_percent_of_their_mean_size": 14.6}, "ωB97M-V on a cluster against r²SCAN+rVV10": {"on_each_member's_sign": {"agree": 2, "disagree": 0}, "on_each_pair's_order": {"agree": 1, "disagree": 0}, "mean_difference": 0.13, "mean_absolute_difference_as_percent_of_the_mean_size": 6.4, "mean_absolute_difference_in_changes_between_members_as_percent_of_their_mean_size": 4.5}}}, {"quantity": "the saddle's energy from the gas, in eV", "methods_and_checks": [{"for": ["hydroxylated α-Al₂O₃(0001), with 15.3 bridging OH per nm²"], "about": "Plane-wave PAW DFT on slabs in VASP 6.6.1, with no zero-point terms. A learned potential proposed the structures, r²SCAN+rVV10 converged them, and any other method is a single point on those. This sort of step missed our check against measurements. Against 4 measured apparent activation energies, of silanes with silica's OH and of water with Al–CH₃, with zero-point terms added, r²SCAN+rVV10 was off by 0.27 eV on average (31% of their mean size), and too low in 2. On the same structures the error was 0.26 eV (30%) in HSE06-D3(BJ), 0.28 eV (33%) in rev-vdW-DF2, 0.48 eV (56%) in RPBE. Of 5 differences over 0.3 eV between those cases, r²SCAN+rVV10 had the right sign in 3, and was off by 0.45 eV (55%) on average. One reference was measured in supercritical CO₂, and one is our slope through two measured rates. No barrier of a metal precursor, or on a nitride, was checked. As a rough test of energies, one molecule's ligand exchanges in r²SCAN+rVV10 released this share of a whole cycle's measured heat, which includes the film's condensation: 72% for Al₂O₃. These checks, and any counts of repeated searches, are from calculations in our DFT code, another code. On our DFT code's structures for 81 cases, VASP's barriers and energies differed from that code's by a mean 0.016 eV in r²SCAN+rVV10 (1.4% of their mean size), by 0.009 eV or less in HSE06-D3(BJ) and RPBE (under 1%), and by 0.031 eV in rev-vdW-DF2 (3%). In the 38 quickest of 64 cases that were repeated whole, r²SCAN+rVV10's values differed by a median 0.013 eV (1%). But three of those searches ended with another path or site, and had values up to fourfold, or 1.5 eV, apart. RPBE has no dispersion term, so can put a state that dispersion binds, as it does a large adsorbed molecule, far too high. The methods' agreement is therefore also counted without it."}, {"for": ["α-cristobalite SiO₂(101) with 4.9 single silanols per nm²", "β-Si₃N₄(0001) with 6.0 NH₂ and 6.0 NH per nm²"], "about": "Plane-wave PAW DFT on slabs in VASP 6.6.1, with no zero-point terms. A learned potential proposed the structures, r²SCAN+rVV10 converged them, and any other method is a single point on those. This sort of step missed our check against measurements. Against 4 measured apparent activation energies, of silanes with silica's OH and of water with Al–CH₃, with zero-point terms added, r²SCAN+rVV10 was off by 0.27 eV on average (31% of their mean size), and too low in 2. On the same structures the error was 0.26 eV (30%) in HSE06-D3(BJ), 0.28 eV (33%) in rev-vdW-DF2, 0.48 eV (56%) in RPBE. Of 5 differences over 0.3 eV between those cases, r²SCAN+rVV10 had the right sign in 3, and was off by 0.45 eV (55%) on average. One reference was measured in supercritical CO₂, and one is our slope through two measured rates. No barrier of a metal precursor, or on a nitride, was checked. As a rough test of energies, one molecule's ligand exchanges in r²SCAN+rVV10 released this share of a whole cycle's measured heat, which includes the film's condensation: 72% for Al₂O₃. These checks, and any counts of repeated searches, are from calculations in our DFT code, another code. On our DFT code's structures for 81 cases, VASP's barriers and energies differed from that code's by a mean 0.016 eV in r²SCAN+rVV10 (1.4% of their mean size), by 0.009 eV or less in HSE06-D3(BJ) and RPBE (under 1%), and by 0.031 eV in rev-vdW-DF2 (3%). In the 38 quickest of 64 cases that were repeated whole, r²SCAN+rVV10's values differed by a median 0.013 eV (1%). But three of those searches ended with another path or site, and had values up to fourfold, or 1.5 eV, apart. RPBE has no dispersion term, so can put a state that dispersion binds, as it does a large adsorbed molecule, far too high. The methods' agreement is therefore also counted without it. A value “on a cluster” is a hybrid's on the slab, corrected to the named method on a cluster that is cut from it, and so isn't independent of that hybrid's."}], "members": [{"member": "hydroxylated α-Al₂O₃(0001), with 15.3 bridging OH per nm²", "r²SCAN+rVV10": 2.03, "HSE06-D3(BJ)": 2.02, "rev-vdW-DF2": 2.05, "RPBE": 3.48}, {"member": "α-cristobalite SiO₂(101) with 4.9 single silanols per nm²", "r²SCAN+rVV10": 1.13, "CCSD(T) on a cluster": 1.36, "HSE06-D3(BJ)": 1.21, "rev-vdW-DF2": 1.09, "RPBE": 2.05, "ωB97M-V on a cluster": 1.22}, {"member": "β-Si₃N₄(0001) with 6.0 NH₂ and 6.0 NH per nm²", "r²SCAN+rVV10": 2.02, "CCSD(T) on a cluster": 2.15, "HSE06-D3(BJ)": 1.99, "rev-vdW-DF2": 2.06, "RPBE": 3.26, "ωB97M-V on a cluster": 2.1}], "agreement": {"margin": 0.03, "all methods but RPBE and CCSD(T) on a cluster and ωB97M-V on a cluster": {"on_each_member's_sign": {"agree": 3, "disagree": 0}, "on_each_pair's_order": {"agree": 2, "disagree": 0, "too_close_to_tell": 1}}, "all methods": {"on_each_member's_sign": {"agree": 3, "disagree": 0}, "on_each_pair's_order": {"agree": 2, "disagree": 0, "too_close_to_tell": 1}}, "HSE06-D3(BJ) against r²SCAN+rVV10": {"on_each_member's_sign": {"agree": 3, "disagree": 0}, "on_each_pair's_order": {"agree": 2, "disagree": 0, "too_close_to_tell": 1}, "mean_difference": 0.0133, "mean_absolute_difference_as_percent_of_the_mean_size": 2.3, "mean_absolute_difference_in_changes_between_members_as_percent_of_their_mean_size": 12.2}, "rev-vdW-DF2 against r²SCAN+rVV10": {"on_each_member's_sign": {"agree": 3, "disagree": 0}, "on_each_pair's_order": {"agree": 2, "disagree": 0, "too_close_to_tell": 1}, "mean_difference": 0.00667, "mean_absolute_difference_as_percent_of_the_mean_size": 1.9, "mean_absolute_difference_in_changes_between_members_as_percent_of_their_mean_size": 8.9}, "RPBE against r²SCAN+rVV10": {"on_each_member's_sign": {"agree": 3, "disagree": 0}, "on_each_pair's_order": {"agree": 2, "disagree": 0, "too_close_to_tell": 1}, "mean_difference": 1.2, "mean_absolute_difference_as_percent_of_the_mean_size": 69.7, "mean_absolute_difference_in_changes_between_members_as_percent_of_their_mean_size": 58.9}, "CCSD(T) on a cluster against r²SCAN+rVV10": {"on_each_member's_sign": {"agree": 2, "disagree": 0}, "on_each_pair's_order": {"agree": 1, "disagree": 0}, "mean_difference": 0.18, "mean_absolute_difference_as_percent_of_the_mean_size": 11.4, "mean_absolute_difference_in_changes_between_members_as_percent_of_their_mean_size": 11.2}, "ωB97M-V on a cluster against r²SCAN+rVV10": {"on_each_member's_sign": {"agree": 2, "disagree": 0}, "on_each_pair's_order": {"agree": 1, "disagree": 0}, "mean_difference": 0.085, "mean_absolute_difference_as_percent_of_the_mean_size": 5.4, "mean_absolute_difference_in_changes_between_members_as_percent_of_their_mean_size": 1.1}}}, {"quantity": "the adsorption energy, in eV", "methods_and_checks": [{"for": ["hydroxylated α-Al₂O₃(0001), with 15.3 bridging OH per nm²"], "about": "Plane-wave PAW DFT on slabs in VASP 6.6.1, with no zero-point terms. A learned potential proposed the structures, r²SCAN+rVV10 converged them, and any other method is a single point on those. This sort of step missed our check against measurements. Against 4 measured apparent activation energies, of silanes with silica's OH and of water with Al–CH₃, with zero-point terms added, r²SCAN+rVV10 was off by 0.27 eV on average (31% of their mean size), and too low in 2. On the same structures the error was 0.26 eV (30%) in HSE06-D3(BJ), 0.28 eV (33%) in rev-vdW-DF2, 0.48 eV (56%) in RPBE. Of 5 differences over 0.3 eV between those cases, r²SCAN+rVV10 had the right sign in 3, and was off by 0.45 eV (55%) on average. One reference was measured in supercritical CO₂, and one is our slope through two measured rates. No barrier of a metal precursor, or on a nitride, was checked. As a rough test of energies, one molecule's ligand exchanges in r²SCAN+rVV10 released this share of a whole cycle's measured heat, which includes the film's condensation: 72% for Al₂O₃. These checks, and any counts of repeated searches, are from calculations in our DFT code, another code. On our DFT code's structures for 81 cases, VASP's barriers and energies differed from that code's by a mean 0.016 eV in r²SCAN+rVV10 (1.4% of their mean size), by 0.009 eV or less in HSE06-D3(BJ) and RPBE (under 1%), and by 0.031 eV in rev-vdW-DF2 (3%). In the 38 quickest of 64 cases that were repeated whole, r²SCAN+rVV10's values differed by a median 0.013 eV (1%). But three of those searches ended with another path or site, and had values up to fourfold, or 1.5 eV, apart. RPBE has no dispersion term, so can put a state that dispersion binds, as it does a large adsorbed molecule, far too high. The methods' agreement is therefore also counted without it."}, {"for": ["α-cristobalite SiO₂(101) with 4.9 single silanols per nm²", "β-Si₃N₄(0001) with 6.0 NH₂ and 6.0 NH per nm²"], "about": "Plane-wave PAW DFT on slabs in VASP 6.6.1, with no zero-point terms. A learned potential proposed the structures, r²SCAN+rVV10 converged them, and any other method is a single point on those. This sort of step missed our check against measurements. Against 4 measured apparent activation energies, of silanes with silica's OH and of water with Al–CH₃, with zero-point terms added, r²SCAN+rVV10 was off by 0.27 eV on average (31% of their mean size), and too low in 2. On the same structures the error was 0.26 eV (30%) in HSE06-D3(BJ), 0.28 eV (33%) in rev-vdW-DF2, 0.48 eV (56%) in RPBE. Of 5 differences over 0.3 eV between those cases, r²SCAN+rVV10 had the right sign in 3, and was off by 0.45 eV (55%) on average. One reference was measured in supercritical CO₂, and one is our slope through two measured rates. No barrier of a metal precursor, or on a nitride, was checked. As a rough test of energies, one molecule's ligand exchanges in r²SCAN+rVV10 released this share of a whole cycle's measured heat, which includes the film's condensation: 72% for Al₂O₃. These checks, and any counts of repeated searches, are from calculations in our DFT code, another code. On our DFT code's structures for 81 cases, VASP's barriers and energies differed from that code's by a mean 0.016 eV in r²SCAN+rVV10 (1.4% of their mean size), by 0.009 eV or less in HSE06-D3(BJ) and RPBE (under 1%), and by 0.031 eV in rev-vdW-DF2 (3%). In the 38 quickest of 64 cases that were repeated whole, r²SCAN+rVV10's values differed by a median 0.013 eV (1%). But three of those searches ended with another path or site, and had values up to fourfold, or 1.5 eV, apart. RPBE has no dispersion term, so can put a state that dispersion binds, as it does a large adsorbed molecule, far too high. The methods' agreement is therefore also counted without it. A value “on a cluster” is a hybrid's on the slab, corrected to the named method on a cluster that is cut from it, and so isn't independent of that hybrid's."}], "members": [{"member": "hydroxylated α-Al₂O₃(0001), with 15.3 bridging OH per nm²", "r²SCAN+rVV10": -0.46, "HSE06-D3(BJ)": -0.55, "rev-vdW-DF2": -0.4, "RPBE": 0.27}, {"member": "α-cristobalite SiO₂(101) with 4.9 single silanols per nm²", "r²SCAN+rVV10": -0.45, "CCSD(T) on a cluster": -0.51, "HSE06-D3(BJ)": -0.51, "rev-vdW-DF2": -0.39, "RPBE": 0.24, "ωB97M-V on a cluster": -0.51}, {"member": "β-Si₃N₄(0001) with 6.0 NH₂ and 6.0 NH per nm²", "r²SCAN+rVV10": -0.45, "CCSD(T) on a cluster": -0.48, "HSE06-D3(BJ)": -0.49, "rev-vdW-DF2": -0.38, "RPBE": 0.27, "ωB97M-V on a cluster": -0.48}], "agreement": {"margin": 0.03, "all methods but RPBE and CCSD(T) on a cluster and ωB97M-V on a cluster": {"on_each_member's_sign": {"agree": 3, "disagree": 0}, "on_each_pair's_order": {"agree": 0, "disagree": 0, "too_close_to_tell": 3}}, "all methods": {"on_each_member's_sign": {"agree": 0, "disagree": 3}, "on_each_pair's_order": {"agree": 0, "disagree": 0, "too_close_to_tell": 3}}, "HSE06-D3(BJ) against r²SCAN+rVV10": {"on_each_member's_sign": {"agree": 3, "disagree": 0}, "on_each_pair's_order": {"agree": 0, "disagree": 0, "too_close_to_tell": 3}, "mean_difference": -0.0633, "mean_absolute_difference_as_percent_of_the_mean_size": 14.0, "mean_absolute_difference_in_changes_between_members_as_percent_of_their_mean_size": null}, "rev-vdW-DF2 against r²SCAN+rVV10": {"on_each_member's_sign": {"agree": 3, "disagree": 0}, "on_each_pair's_order": {"agree": 0, "disagree": 0, "too_close_to_tell": 3}, "mean_difference": 0.0633, "mean_absolute_difference_as_percent_of_the_mean_size": 14.0, "mean_absolute_difference_in_changes_between_members_as_percent_of_their_mean_size": null}, "RPBE against r²SCAN+rVV10": {"on_each_member's_sign": {"agree": 0, "disagree": 3}, "on_each_pair's_order": {"agree": 0, "disagree": 0, "too_close_to_tell": 3}, "mean_difference": 0.713, "mean_absolute_difference_as_percent_of_the_mean_size": 157.4, "mean_absolute_difference_in_changes_between_members_as_percent_of_their_mean_size": null}, "CCSD(T) on a cluster against r²SCAN+rVV10": {"on_each_member's_sign": {"agree": 2, "disagree": 0}, "on_each_pair's_order": {"agree": 0, "disagree": 0, "too_close_to_tell": 1}, "mean_difference": -0.045, "mean_absolute_difference_as_percent_of_the_mean_size": 10.0, "mean_absolute_difference_in_changes_between_members_as_percent_of_their_mean_size": null}, "ωB97M-V on a cluster against r²SCAN+rVV10": {"on_each_member's_sign": {"agree": 2, "disagree": 0}, "on_each_pair's_order": {"agree": 0, "disagree": 0, "too_close_to_tell": 1}, "mean_difference": -0.045, "mean_absolute_difference_as_percent_of_the_mean_size": 10.0, "mean_absolute_difference_in_changes_between_members_as_percent_of_their_mean_size": null}}}, {"quantity": "the reaction energy, in eV", "methods_and_checks": [{"for": ["hydroxylated α-Al₂O₃(0001), with 15.3 bridging OH per nm²"], "about": "Plane-wave PAW DFT on slabs in VASP 6.6.1, with no zero-point terms. A learned potential proposed the structures, r²SCAN+rVV10 converged them, and any other method is a single point on those. This sort of step missed our check against measurements. Against 4 measured apparent activation energies, of silanes with silica's OH and of water with Al–CH₃, with zero-point terms added, r²SCAN+rVV10 was off by 0.27 eV on average (31% of their mean size), and too low in 2. On the same structures the error was 0.26 eV (30%) in HSE06-D3(BJ), 0.28 eV (33%) in rev-vdW-DF2, 0.48 eV (56%) in RPBE. Of 5 differences over 0.3 eV between those cases, r²SCAN+rVV10 had the right sign in 3, and was off by 0.45 eV (55%) on average. One reference was measured in supercritical CO₂, and one is our slope through two measured rates. No barrier of a metal precursor, or on a nitride, was checked. As a rough test of energies, one molecule's ligand exchanges in r²SCAN+rVV10 released this share of a whole cycle's measured heat, which includes the film's condensation: 72% for Al₂O₃. These checks, and any counts of repeated searches, are from calculations in our DFT code, another code. On our DFT code's structures for 81 cases, VASP's barriers and energies differed from that code's by a mean 0.016 eV in r²SCAN+rVV10 (1.4% of their mean size), by 0.009 eV or less in HSE06-D3(BJ) and RPBE (under 1%), and by 0.031 eV in rev-vdW-DF2 (3%). In the 38 quickest of 64 cases that were repeated whole, r²SCAN+rVV10's values differed by a median 0.013 eV (1%). But three of those searches ended with another path or site, and had values up to fourfold, or 1.5 eV, apart. RPBE has no dispersion term, so can put a state that dispersion binds, as it does a large adsorbed molecule, far too high. The methods' agreement is therefore also counted without it."}, {"for": ["α-cristobalite SiO₂(101) with 4.9 single silanols per nm²", "β-Si₃N₄(0001) with 6.0 NH₂ and 6.0 NH per nm²"], "about": "Plane-wave PAW DFT on slabs in VASP 6.6.1, with no zero-point terms. A learned potential proposed the structures, r²SCAN+rVV10 converged them, and any other method is a single point on those. This sort of step missed our check against measurements. Against 4 measured apparent activation energies, of silanes with silica's OH and of water with Al–CH₃, with zero-point terms added, r²SCAN+rVV10 was off by 0.27 eV on average (31% of their mean size), and too low in 2. On the same structures the error was 0.26 eV (30%) in HSE06-D3(BJ), 0.28 eV (33%) in rev-vdW-DF2, 0.48 eV (56%) in RPBE. Of 5 differences over 0.3 eV between those cases, r²SCAN+rVV10 had the right sign in 3, and was off by 0.45 eV (55%) on average. One reference was measured in supercritical CO₂, and one is our slope through two measured rates. No barrier of a metal precursor, or on a nitride, was checked. As a rough test of energies, one molecule's ligand exchanges in r²SCAN+rVV10 released this share of a whole cycle's measured heat, which includes the film's condensation: 72% for Al₂O₃. These checks, and any counts of repeated searches, are from calculations in our DFT code, another code. On our DFT code's structures for 81 cases, VASP's barriers and energies differed from that code's by a mean 0.016 eV in r²SCAN+rVV10 (1.4% of their mean size), by 0.009 eV or less in HSE06-D3(BJ) and RPBE (under 1%), and by 0.031 eV in rev-vdW-DF2 (3%). In the 38 quickest of 64 cases that were repeated whole, r²SCAN+rVV10's values differed by a median 0.013 eV (1%). But three of those searches ended with another path or site, and had values up to fourfold, or 1.5 eV, apart. RPBE has no dispersion term, so can put a state that dispersion binds, as it does a large adsorbed molecule, far too high. The methods' agreement is therefore also counted without it. A value “on a cluster” is a hybrid's on the slab, corrected to the named method on a cluster that is cut from it, and so isn't independent of that hybrid's."}], "members": [{"member": "hydroxylated α-Al₂O₃(0001), with 15.3 bridging OH per nm²", "r²SCAN+rVV10": -0.72, "HSE06-D3(BJ)": -0.77, "rev-vdW-DF2": -0.62, "RPBE": 0.33}, {"member": "α-cristobalite SiO₂(101) with 4.9 single silanols per nm²", "r²SCAN+rVV10": -1.16, "CCSD(T) on a cluster": -1.22, "HSE06-D3(BJ)": -1.17, "rev-vdW-DF2": -1.09, "RPBE": -0.57, "ωB97M-V on a cluster": -1.22}, {"member": "β-Si₃N₄(0001) with 6.0 NH₂ and 6.0 NH per nm²", "r²SCAN+rVV10": -0.59, "CCSD(T) on a cluster": -0.73, "HSE06-D3(BJ)": -0.69, "rev-vdW-DF2": -0.54, "RPBE": 0.08, "ωB97M-V on a cluster": -0.7}], "agreement": {"margin": 0.03, "all methods but RPBE and CCSD(T) on a cluster and ωB97M-V on a cluster": {"on_each_member's_sign": {"agree": 3, "disagree": 0}, "on_each_pair's_order": {"agree": 3, "disagree": 0}}, "all methods": {"on_each_member's_sign": {"agree": 1, "disagree": 2}, "on_each_pair's_order": {"agree": 2, "disagree": 1}}, "HSE06-D3(BJ) against r²SCAN+rVV10": {"on_each_member's_sign": {"agree": 3, "disagree": 0}, "on_each_pair's_order": {"agree": 3, "disagree": 0}, "mean_difference": -0.0533, "mean_absolute_difference_as_percent_of_the_mean_size": 6.5, "mean_absolute_difference_in_changes_between_members_as_percent_of_their_mean_size": 15.8}, "rev-vdW-DF2 against r²SCAN+rVV10": {"on_each_member's_sign": {"agree": 3, "disagree": 0}, "on_each_pair's_order": {"agree": 3, "disagree": 0}, "mean_difference": 0.0733, "mean_absolute_difference_as_percent_of_the_mean_size": 8.9, "mean_absolute_difference_in_changes_between_members_as_percent_of_their_mean_size": 8.8}, "RPBE against r²SCAN+rVV10": {"on_each_member's_sign": {"agree": 1, "disagree": 2}, "on_each_pair's_order": {"agree": 2, "disagree": 1}, "mean_difference": 0.77, "mean_absolute_difference_as_percent_of_the_mean_size": 93.5, "mean_absolute_difference_in_changes_between_members_as_percent_of_their_mean_size": 80.7}, "CCSD(T) on a cluster against r²SCAN+rVV10": {"on_each_member's_sign": {"agree": 2, "disagree": 0}, "on_each_pair's_order": {"agree": 1, "disagree": 0}, "mean_difference": -0.1, "mean_absolute_difference_as_percent_of_the_mean_size": 11.4, "mean_absolute_difference_in_changes_between_members_as_percent_of_their_mean_size": 14.0}, "ωB97M-V on a cluster against r²SCAN+rVV10": {"on_each_member's_sign": {"agree": 2, "disagree": 0}, "on_each_pair's_order": {"agree": 1, "disagree": 0}, "mean_difference": -0.085, "mean_absolute_difference_as_percent_of_the_mean_size": 9.7, "mean_absolute_difference_in_changes_between_members_as_percent_of_their_mean_size": 8.8}}}]}